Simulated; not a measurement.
{"formula": "KSeO2F", "space_group": "P2_1/m", "property": "band gap", "method": {"name": "HSE06, without phonons or spin–orbit coupling, but for the values that name the coupling", "program": "dft"}, "notes": ["HSE06's band edges were sought on its k-mesh, at points where the ground state's bands lie at or near their edges, and where its own levels pointed to a narrower gap. So a place that symmetry doesn't fix is usually taken from those bands, and is only rough.", "Coordinates of k are in the reciprocal axes of the conventional cell."], "structure": {"cell": {"a": 4.532, "b": 5.991, "c": 7.171, "beta": 109.75}, "sites": [["K", "2e", 0.1537, 0.25, 0.3237], ["Se", "2e", 0.4394, 0.25, 0.8477], ["O", "4f", 0.3622, 0.03, 0.7028], ["F", "2e", 0.0664, 0.25, 0.9117]], "relaxed_in": "r²SCAN", "starting_structure": "a calculated one from the Materials Project"}, "values": {"band_gap_eV": 4.88, "gap_type": "indirect, but nearly direct", "valence_top_at": "near k = (0.5, 0.2, 0)", "conduction_bottom_at": "zone-boundary point k = (0.5, 0, −0.5)", "least_direct_gap_eV": 4.9, "least_direct_gap_at": "zone-boundary point k = (0.5, 0, 0)", "band_gap_with_spin_orbit_eV": 4.88}, "ground_state": {"method": "r²SCAN", "program": "dft", "energy_above_hull_meV_per_atom": 0, "band_gap_eV": 3.85, "magnetic_order": "none"}, "notes_on_the_results": {"notes": ["Spin–orbit coupling doesn't change the gap in r²SCAN on this structure, and so is taken not to change HSE06's."], "on_the_method": {"known_error": "In our tests on crystals other than halides to which it gave 4 to 6 eV, HSE06 missed 14 measured band gaps by 0.4 eV on average, nearly always too narrow, and 28 edges of absorption by as much, either way."}}, "run_times": {"this_property": ["HSE06 single point with band energies (10 atoms, 36 k-points, bands at 7 k-points): 13 s on 16 vCPUs (AMD EPYC).", "r²SCAN+SOC single point with band energies (10 atoms, 60 k-points, with a search for the band edges over many further k-points): 13 s on 16 vCPUs (AMD EPYC).", "Together these used 6.9 vCPU-minutes.", "Of these, the runs added for a study of the band edges with spin–orbit coupling (methods run: r²SCAN+SOC) used 3.5 vCPU-minutes.", "A calculation may also rest on runs that weren't added for it."]}}